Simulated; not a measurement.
{"material": "Ce(111) on PtCoO₂(11−20) (delafossite structure)", "family": "metal films on ceramics with which they would react", "design": {"metal": "Ce(111)", "substrate": "PtCoO2(11-20)"}, "interface": "Ce(111) on PtCoO₂(11−20) (delafossite structure)", "metal_structure": "fcc", "model": "A clean film on a clean face, at 0 K. It is strained to a common cell with at least six of its atoms to a layer, and never to a smaller one or a multiple of that, even where the two lattices match, so it usually meets the face at many different sites. The work of adhesion is the work to part them, or twice the metal's surface energy if that is less. The contact angle follows from it by the Young–Dupré equation.", "method": "r²SCAN+rVV10 with PAW at 450 eV, in the DFT code. The learned potential PET-MAD searched for the face's reconstruction and the film's placing, and DFT relaxed the lowest that it found, with the ceramic's lower half held and the film's outer layers rigid. There is no dipole correction. Each material's crystal and surface energy, and an insulator's band edges, were calculated once beforehand, and aren't among this design's timed runs.", "check_against_measurements": {"summary": "This method failed its check. On 45 pairs that would react, changes in the work of adhesion were 1.3 J/m² from those of liquid drops, mostly read at second hand, where 0.45 was allowed and predicting none gives 0.94. Under half of the large changes had the right sign. The drops' works were divided by 0.78, for temperature. A real drop lies on the products of its reaction, while this film lies on the unreacted crystal. The angle was not scored, and the height and any barrier are unchecked.", "properties": {}}, "caution": "Some of these results are doubtful; see the notes after them.", "work_of_adhesion_J_per_m2": 2.87, "work_to_part_J_per_m2": 4.5, "work_to_part_before_sides_relax_J_per_m2": 5.82, "work_to_part_by_PET_MAD_J_per_m2": 4.04, "contact_angle_degrees": 0, "metal_surface_energy_J_per_m2": 1.44, "ceramic_surface_energy_mean_of_both_faces_J_per_m2": 2.42, "first_layer_above_highest_ceramic_atom_angstrom": 1.51, "first_layer_to_nearest_ceramic_atom": {"Ce–Co": {"least_angstrom": 2.15, "mean_angstrom": 2.67}, "Ce–Pt": {"least_angstrom": 2.75, "mean_angstrom": 2.94}, "Ce–O": {"least_angstrom": 2.25, "mean_angstrom": 2.45}}, "in_the_top_angstrom_of_a_cell_of_the_bare_face": "2 O, 1 Co and 1 Pt", "area_angstrom2": 86.5, "film_principal_strains": [0.0267, 0.0125], "angle_as_laid_between_film_shortest_in_plane_bond_and_face_shortest_repeat_degrees": 23.2, "k_mesh": [3, 3, 1], "crystals": ["PtCoO₂ is indexed in R-3m, with a = 2.811 Å, c = 17.763 Å, as DFT relaxed it. It started from the Materials Project's entry mp-19210, which PET-MAD relaxed first."], "structure_relaxed_by_PET_MAD": {"cell_angstrom": [[-6.493, 5.921, 0.0], [-8.116, -5.921, 0.0], [0.0, 0.0, 28.145]], "elements": ["Co", "Co", "Co", "Pt", "Pt", "Pt", "O", "O", "O", "O", "O", "O", "Co", "Co", "Co", "Pt", "Pt", "Pt", "O", "O", "O", "O", "O", "O", "Co", "Co", "Co", "Pt", "Pt", "Pt", "O", "O", "O", "O", "O", "O", "Co", "Co", "Co", "Pt", "Pt", "Pt", "O", "O", "O", "O", "O", "O", "Co", "Co", "Co", "Pt", "Pt", "Pt", "O", "O", "O", "O", "O", "O", "Co", "Co", "Co", "Pt", "Pt", "Pt", "O", "O", "O", "O", "O", "O", "Ce", "Ce", "Ce", "Ce", "Ce", "Ce", "Ce", "Ce", "Ce", "Ce", "Ce", "Ce", "Ce", "Ce", "Ce", "Ce", "Ce", "Ce", "Ce", "Ce", "Ce", "Ce", "Ce", "Ce", "Ce", "Ce", "Ce", "Ce", "Ce", "Ce", "Ce", "Ce", "Ce", "Ce", "Ce", "Ce"], "positions_angstrom": [[-4.056, -2.957, 5.564], [-5.679, 2.964, 5.564], [-8.925, -2.957, 5.564], [-7.302, 0.004, 5.669], [-2.432, 0.004, 5.669], [-12.171, 0.004, 5.669], [-8.987, 3.955, 5.501], [-12.233, -1.966, 5.501], [-7.364, -1.966, 5.501], [-7.242, 1.975, 5.5], [-2.372, 1.975, 5.5], [-5.619, -3.946, 5.5], [-8.115, 2.963, 6.836], [-11.361, -2.958, 6.836], [-6.492, -2.958, 6.836], [-9.737, 0.002, 6.892], [-4.868, 0.002, 6.892], [-8.114, -5.919, 6.892], [-6.506, 3.935, 6.9], [-9.753, -1.986, 6.9], [-4.883, -1.986, 6.9], [-9.723, 1.99, 6.898], [-4.853, 1.99, 6.898], [-8.1, -3.931, 6.898], [-4.058, -2.961, 8.314], [-5.681, 2.96, 8.314], [-8.927, -2.961, 8.314], [-7.304, -0.0, 8.314], [-2.435, -0.0, 8.314], [-12.174, -0.0, 8.314], [-8.927, 3.927, 8.314], [-12.174, -1.994, 8.314], [-7.304, -1.994, 8.314], [-7.304, 1.994, 8.314], [-2.435, 1.994, 8.314], [-5.681, -3.927, 8.314], [-8.123, 2.959, 9.737], [-3.241, 2.962, 9.752], [-6.494, -2.968, 9.739], [-9.753, -0.003, 9.74], [-4.867, 0.006, 9.711], [-0.006, -0.005, 9.746], [-6.49, 3.915, 9.742], [-9.726, -2.006, 9.754], [-4.866, -2.006, 9.732], [-9.762, 2.009, 9.75], [-4.875, 2.022, 9.744], [-8.128, -3.916, 9.744], [-4.082, -2.944, 11.172], [-5.688, 2.978, 11.185], [-8.909, -2.958, 11.182], [-7.304, -0.045, 11.008], [-2.434, 0.032, 11.053], [-12.174, -0.029, 11.054], [-8.961, 3.956, 11.119], [-12.164, -1.99, 11.187], [-7.294, -1.999, 11.154], [-7.285, 1.949, 11.111], [-2.414, 1.999, 11.174], [-5.674, -3.948, 11.168], [-8.418, 3.332, 12.895], [-11.276, -2.879, 12.765], [-6.527, -2.896, 12.766], [-9.64, 0.047, 12.562], [-4.884, 0.036, 12.467], [-8.152, -5.974, 12.598], [-6.579, 3.882, 12.745], [-9.617, -1.972, 12.708], [-4.848, -1.943, 12.666], [-9.847, 2.051, 12.686], [-4.886, 2.02, 12.609], [-8.08, -3.967, 12.591], [-9.526, -1.227, 14.991], [-12.531, 4.23, 14.715], [-9.89, 2.114, 15.044], [-12.152, -3.211, 14.744], [-15.285, 1.977, 14.706], [-12.207, 0.684, 13.703], [-15.209, -4.51, 13.442], [-17.342, -0.572, 13.957], [-14.913, -1.679, 15.2], [-10.018, 0.44, 17.206], [-6.977, -0.743, 17.186], [-10.44, 3.81, 17.168], [-12.674, -1.214, 17.34], [-9.688, -3.026, 17.297], [-13.02, 1.588, 17.39], [-15.366, -3.439, 17.258], [-12.837, -4.926, 17.09], [-15.884, -0.114, 17.372], [-11.542, 2.001, 19.977], [-8.476, 0.685, 19.977], [-5.41, -0.631, 19.977], [-14.247, 0.027, 19.977], [-11.181, -1.289, 19.977], [-8.116, -2.605, 19.977], [-16.953, -1.947, 19.977], [-13.887, -3.263, 19.977], [-10.821, -4.578, 19.977], [-9.258, -1.07, 22.645], [-12.684, 3.536, 22.645], [-9.618, 2.22, 22.645], [-11.963, -3.043, 22.645], [-15.39, 1.562, 22.645], [-12.324, 0.246, 22.645], [-14.668, -5.017, 22.645], [-18.095, -0.412, 22.645], [-15.029, -1.728, 22.645]]}, "structure_relaxed_by_DFT": {"cell_angstrom": [[-6.493, 5.921, 0.0], [-8.116, -5.921, 0.0], [0.0, 0.0, 28.145]], "elements": ["Co", "Co", "Co", "Pt", "Pt", "Pt", "O", "O", "O", "O", "O", "O", "Co", "Co", "Co", "Pt", "Pt", "Pt", "O", "O", "O", "O", "O", "O", "Co", "Co", "Co", "Pt", "Pt", "Pt", "O", "O", "O", "O", "O", "O", "Co", "Co", "Co", "Pt", "Pt", "Pt", "O", "O", "O", "O", "O", "O", "Co", "Co", "Co", "Pt", "Pt", "Pt", "O", "O", "O", "O", "O", "O", "Co", "Co", "Co", "Pt", "Pt", "Pt", "O", "O", "O", "O", "O", "O", "Ce", "Ce", "Ce", "Ce", "Ce", "Ce", "Ce", "Ce", "Ce", "Ce", "Ce", "Ce", "Ce", "Ce", "Ce", "Ce", "Ce", "Ce", "Ce", "Ce", "Ce", "Ce", "Ce", "Ce", "Ce", "Ce", "Ce", "Ce", "Ce", "Ce", "Ce", "Ce", "Ce", "Ce", "Ce", "Ce"], "positions_angstrom": [[-4.056, -2.957, 5.564], [-5.679, 2.964, 5.564], [-8.925, -2.957, 5.564], [-7.302, 0.004, 5.669], [-2.432, 0.004, 5.669], [-12.171, 0.004, 5.669], [-8.987, 3.955, 5.501], [-12.233, -1.966, 5.501], [-7.364, -1.966, 5.501], [-7.242, 1.975, 5.5], [-2.372, 1.975, 5.5], [-5.619, -3.946, 5.5], [-8.115, 2.963, 6.836], [-11.361, -2.958, 6.836], [-6.492, -2.958, 6.836], [-9.737, 0.002, 6.892], [-4.868, 0.002, 6.892], [-8.114, -5.919, 6.892], [-6.506, 3.935, 6.9], [-9.753, -1.986, 6.9], [-4.883, -1.986, 6.9], [-9.723, 1.99, 6.898], [-4.853, 1.99, 6.898], [-8.1, -3.931, 6.898], [-4.058, -2.961, 8.314], [-5.681, 2.96, 8.314], [-8.927, -2.961, 8.314], [-7.304, 0.0, 8.314], [-2.435, 0.0, 8.314], [-12.174, 0.0, 8.314], [-8.927, 3.927, 8.314], [-12.174, -1.994, 8.314], [-7.304, -1.994, 8.314], [-7.304, 1.994, 8.314], [-2.435, 1.994, 8.314], [-5.681, -3.927, 8.314], [-8.117, 2.966, 9.737], [-3.252, 2.966, 9.738], [-6.498, -2.962, 9.729], [-9.729, 0.006, 9.71], [-4.864, 0.009, 9.715], [-0.01, 0.004, 9.715], [-6.49, 3.92, 9.732], [-9.734, -1.994, 9.723], [-4.872, -1.991, 9.722], [-9.745, 2.014, 9.744], [-4.879, 2.005, 9.746], [-8.131, -3.918, 9.742], [-4.077, -2.922, 11.155], [-5.689, 2.983, 11.172], [-8.948, -2.934, 11.171], [-7.281, -0.026, 11.038], [-2.436, 0.069, 11.064], [-12.169, -0.051, 10.996], [-8.956, 3.985, 11.088], [-12.198, -1.997, 11.121], [-7.311, -1.997, 11.112], [-7.286, 1.976, 11.164], [-2.451, 2.037, 11.165], [-5.648, -3.967, 11.074], [-8.24, 3.165, 12.746], [-11.331, -2.896, 12.801], [-6.776, -2.594, 12.931], [-9.694, 0.053, 12.493], [-4.808, 0.049, 12.535], [-8.105, -5.84, 12.512], [-6.518, 4.0, 12.574], [-9.749, -1.933, 12.565], [-4.903, -1.95, 12.692], [-9.769, 2.063, 12.635], [-4.9, 2.09, 12.739], [-8.199, -3.834, 12.671], [-9.519, -1.609, 14.78], [-12.29, 4.41, 14.963], [-9.356, 1.913, 15.118], [-11.708, -4.301, 14.775], [-15.248, 1.669, 14.873], [-12.013, 1.457, 13.351], [-15.195, -4.848, 13.696], [-17.022, -1.073, 13.912], [-13.451, -1.724, 14.506], [-9.582, 0.513, 17.376], [-6.571, -0.69, 17.393], [-10.071, 3.895, 17.356], [-12.427, -1.164, 17.152], [-9.313, -2.707, 17.4], [-12.638, 1.801, 17.333], [-15.002, -3.37, 17.34], [-12.017, -4.733, 17.447], [-15.464, -0.065, 17.268], [-11.043, 2.095, 20.03], [-7.977, 0.78, 20.03], [-4.912, -0.536, 20.03], [-13.749, 0.122, 20.03], [-10.683, -1.194, 20.03], [-7.617, -2.51, 20.03], [-16.454, -1.852, 20.03], [-13.388, -3.168, 20.03], [-10.322, -4.484, 20.03], [-8.759, -0.975, 22.697], [-12.186, 3.63, 22.697], [-9.12, 2.315, 22.697], [-11.464, -2.949, 22.697], [-14.891, 1.657, 22.697], [-11.825, 0.341, 22.697], [-14.169, -4.922, 22.697], [-17.596, -0.317, 22.697], [-14.53, -1.633, 22.697]]}, "work_of_adhesion_is_capped": "The calculated work to part is larger than the metal's own work of cohesion, so the work of adhesion is the latter. The work to part is the interface's, and a margin of under about 0.1 J/m² doesn't settle which would break first.", "notes_on_the_results": {"known_limit": "There is no Hubbard U, and no spin unless the metal is a magnet, so the oxide's metal ions at the cut face may be poorly described. ", "warnings": ["The first layer's atoms have moved sideways against one another by 0.9 Å in rms, so that layer has turned or rearranged under the rest of the film, and the results are for that structure. In PET-MAD this placing takes 4.04 J/m² to part, against a median of 5.07 for all 16.", "The ceramic's highest atom, from which the height is taken, is one Co that stands 0.41 Å higher than the top of the bare face. It needn't have risen alone.", "By PET-MAD's energies of known phases, these two would react, by 1.52 eV an atom. This is their contact before any new phase has grown."]}, "run_times": ["search of a film's placings with PET-MAD (108 atoms): 147 s on 16 vCPUs (AMD EPYC).", "r²SCAN+rVV10 relaxation of a slab, 9 runs (36 to 108 atoms): 602 to 5,486 s each on 16 vCPUs (AMD EPYC, Intel Xeon).", "r²SCAN+rVV10 relaxation of a slab, 2 runs (72 atoms): 68 to 670 s each on 16 vCPUs (AMD EPYC)."]}